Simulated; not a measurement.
{"formula": "Rb3TlRu2O8", "space_group": "P-3m1", "property": "magnetic ordering temperature, exchange couplings and magnons", "method": {"name": "r²SCAN fit to collinear orders' energies, with a classical Monte Carlo", "program": "The DFT code and UppASD 6.0.2", "known_error": "On insulators in our tests, it came within a quarter of the measured ordering temperature for 8 of 17, and was mostly too high."}, "notes": ["These values belong to the calculated collinear order, which may well not be the real one, and another order would have others.", "The couplings are from the energies of collinear orders, with the relaxed crystal held. 13 runs were made, in cells of up to 28 atoms. The k-meshes have 18 to 36 points.", "The model leaves out anisotropy, which can hold a collinear order against a small gain.", "The Curie–Weiss temperature is much rougher than an ordering temperature, and can have the wrong sign where couplings compete.", "A coupling's neighbours are the number of such pairs that an atom of its first site has, on average.", "With the same couplings, quantum spins S would have mean-field and Curie–Weiss temperatures (S + 1)/S times as large as these classical ones.", "The values leave out spin–orbit coupling.", "The remaining notes are on the crystal's structure and ground state.", "With spin–orbit coupling a gap in r²SCAN is usually too narrow, so it needn't be nearer the real one than the gap without.", "The magnetic orders were compared without spin–orbit coupling, which is strong on Ru, and can change which is lowest.", "r²SCAN can choose the wrong magnetic order, or give one to a crystal that really has none."], "caution": "Some of these results are doubtful; see the notes after them.", "values": {"neel_temperature_K": null, "mean_field_temperature_K": null, "curie_weiss_temperature_K": -18, "model_keeps_the_order": false, "magnon_bandwidth_meV": null, "mean_spins_with_what_they_induce_μB": {"Ru": 2.0}, "chief_couplings": [{"pair": "Ru–Ru", "distance_Å": 4.86, "neighbours": 3, "spins": "opposed", "J_meV": -0.24}, {"pair": "Ru–Ru", "distance_Å": 6.12, "neighbours": 3, "spins": "opposed", "J_meV": -0.47}, {"pair": "Ru–Ru", "distance_Å": 6.27, "neighbours": 6, "spins": "parallel", "J_meV": -0.3}, {"pair": "Ru–Ru", "distance_Å": 7.93, "neighbours": 3, "spins": "opposed", "J_meV": -0.03}, {"pair": "Ru–Ru", "distance_Å": 8.18, "neighbours": 2, "spins": "parallel", "J_meV": -0.04}, {"pair": "Ru–Ru", "distance_Å": 8.76, "neighbours": 3, "spins": "opposed", "J_meV": -0.17}]}, "structure": {"cell": {"a": 6.266, "c": 8.179}, "sites": [["Rb", "1a", 0, 0, 0], ["Rb", "2d", "1/3", "2/3", 0.3451], ["Tl", "1b", 0, 0, 0.5], ["Ru", "2d", "1/3", "2/3", 0.8016], ["O", "2d", "1/3", "2/3", 0.0147], ["O", "6i", 0.1821, 0.8179, 0.7159]], "relaxed_in": "r²SCAN", "starting_structure": "a calculated one from the Alexandria database"}, "ground_state": {"method": "r²SCAN", "program": "dft", "energy_above_hull_meV_per_atom": 30, "magnetic_order": "antiferromagnetic"}, "notes_on_the_results": {"notes": ["They are fitted to E = −Σ J e·e over pairs of unit vectors, so a positive J favours parallel spins. There are 6 couplings, out to 8.8 Å, which take in those of longer bonds. The fit misses the energies by 0.01 meV per spin, where those energies span 2.7 meV per spin.", "All of one atom's couplings add up to: Ru +0.83 meV. In such a sum each counts as positive where it favours this order. In the model, parallel spins lie 2.7 meV per spin above this order, with the structure held.", "Cooled in UppASD, the model ends in a spiral or canted state, 0.10 meV per spin below this order. That gain is 20.0% of the cooled state's energy. In that state the Ru–Ru pairs at 6.12 Å that are opposed in this order have a mean cosine of −0.54, and the Ru–Ru pairs at 6.27 Å that are parallel in this order have a mean cosine of −0.06.", "In a classical Monte Carlo (UppASD) the cooled state orders at 0.97 K, against 4.0 K in mean field. Since that state isn't the collinear order that was calculated, neither of its temperatures is given as a value.", "The remaining notes are on the crystal's structure and ground state.", "Without a U, the gap in r²SCAN of a compound with moments on an open d shell can be several times too narrow."]}, "run_times": {"this_property": ["r²SCAN single point, 2 runs (14 atoms, 36 k-points, spin-polarised): 9 to 14 s each on 4 vCPUs (Intel Xeon).", "r²SCAN single point, 11 runs (28 atoms, spin-polarised): from 7 s (24 k-points) to 29 s (36 k-points) on 16 vCPUs (Intel Xeon), summing to 2.6 min.", "UppASD, classical Heisenberg Monte Carlo temperature scan with the model's ground state (2 spins and 20 couplings per cell, supercells of some thousands of spins): 22 s on 16 vCPUs (AMD EPYC).", "Together these used 48 vCPU-minutes."]}}